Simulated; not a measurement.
{"formula": "Fe3Al2Si3O12", "space_group": "Ia-3d", "property": "the elastic constants, and the bulk, shear and Young's moduli, in a hybrid", "method": {"name": "small strains in a hybrid, starting from the crystal as relaxed in HSEsol", "program": "dft", "run_in": "HSEsol", "as_run": ["The DFT code strained the relaxed crystal in HSEsol. Its stresses aren't corrected for its coarse k-mesh, since r²SCAN may not hold this insulator's state."], "in_general": "The crystal is strained slightly along each independent direction, in the hybrid that relaxed it and its own magnetic order. Each cell's atoms are relaxed on a coarse k-mesh, and r²SCAN's change of stress on a fine one corrects for that, except in a magnetic or correlated insulator, or where a strain nearly closes r²SCAN's gap. The moduli are Hill's means at 0 K. The DFT code relaxes the crystal and each strained cell's atoms, and gives the stresses. Our own scripts combine them and fit the constants."}, "caution": "Some of these results are doubtful; see the notes after them.", "values": {"bulk_modulus_in_GPa": 187, "shear_modulus_in_GPa": 90, "Young's_modulus_in_GPa": 233}, "structure": {"cell": {"a": 11.435}, "sites": [["Fe", "24c", 0.125, 0, 0.25], ["Al", "16a", 0, 0, 0], ["Si", "24d", 0.375, 0, 0.25], ["O", "96h", 0.0339, 0.0498, 0.6527]], "relaxed_in": "HSEsol", "starting_structure": "a measured one from the Crystallography Open Database"}, "notes_on_the_results": {"notes": ["The DFT code strained the relaxed crystal in HSEsol. Its stresses aren't corrected for its coarse k-mesh, since r²SCAN may not hold this insulator's state.", "Elastic constants in GPa (atoms relaxed under strains of about 1%, averaged over magnetic domains): C₁₁ = 320, C₁₂ = 120, C₄₄ = 84.0.", "A polycrystal, by Hill's mean: bulk modulus 187 GPa, shear modulus 90.0 GPa, Young's modulus 233 GPa, Poisson's ratio 0.29."], "on_the_method": {"caveats": ["Its ground state is ferrimagnetic by opposed spins, unequal in size or number, on sites that are all alike in the starting structure."]}}, "run_times": {"this_calculation": ["HSEsol relaxation in a fixed cell for the elastic constants, 7 runs (80 atoms, 4 k-points, spin-polarised): from 40 min (7 steps) to 4.6 h (24 steps) on 32 vCPUs, summing to 21 h."]}}